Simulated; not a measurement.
{"formula": "Ti(H2PO4)(PO4)", "space_group": "P2_1/c", "property": "refractive index and optical absorption", "method": {"name": "r²SCAN+rVV10 by independent particles, moved to HSE06's gap, without excitons, local fields, phonons or spin–orbit coupling", "program": "dft", "known_error": "In our tests on 54 crystals with direct gaps over 1.2 eV, it missed the refractive index measured below the gap by 3% on average, while Abbe numbers were about a quarter too high, and absorption near the edge was often only half the measured."}, "notes": ["Local fields would lower the index and the absorption most for light polarised perpendicular to its layers. In our tests on four layered semiconductors, that index less the one within the layers was 0.2 to 0.6 too high, so a large birefringence may be half the real one, and a small one many times too small or of the wrong sign.", "The onsets share the error of HSE06's gap. In our tests on 35 oxides of early transition metals to which it gave over 4 eV, HSE06's gap was always wider than the measured one, mostly an edge of absorption, by 1.0 eV on average.", "The remaining notes are on the crystal's structure and ground state.", "In a wide-gap oxide of Ti, V, Nb, Ta, Mo or W, the gap in r²SCAN+rVV10 is typically 0 to 15% below the measured edge of absorption, by our tests."], "values": {"refractive_index_at_long_wavelengths": 1.73, "electronic_permittivity": 3.0, "refractive_index_at_589_nm": 1.77, "refractive_index_at_589_nm_by_polarisation": {"at 5° from c": 1.74, "along b": 1.77, "nearly perpendicular to the bc plane": 1.8}, "birefringence_at_long_wavelengths": 0.055, "birefringence_at_589_nm": 0.063, "abbe_number": 28, "onset_of_direct_absorption_at_1_per_μm_eV": 4.73, "onset_above_band_gap_eV": 0.11, "onset_of_direct_absorption_at_10_per_μm_eV": 4.88, "direct_absorption_at_589_nm_per_μm": 0, "efficiency_of_an_ideal_solar_cell_0.5_μm_thick_by_direct_absorption_percent": 0.0}, "structure": {"cell": {"a": 5.148, "b": 6.302, "c": 18.375, "beta": 89.25}, "sites": [["Ti", "4e", 0.2386, 0.2245, 0.1679], ["H", "4e", 0.1649, 0.6928, 0.0571], ["H", "4e", 0.379, 0.1458, 0.4417], ["P", "4e", 0.2362, 0.6782, 0.9394], ["P", "4e", 0.2761, 0.7728, 0.7147], ["O", "4e", 0.0292, 0.2637, 0.5772], ["O", "4e", 0.0713, 0.7718, 0.7758], ["O", "4e", 0.2196, 0.0698, 0.4289], ["O", "4e", 0.2416, 0.5784, 0.6658], ["O", "4e", 0.2457, 0.5337, 0.1655], ["O", "4e", 0.304, 0.7216, 0.0218], ["O", "4e", 0.4527, 0.2714, 0.7519], ["O", "4e", 0.4582, 0.7256, 0.3973]], "relaxed_in": "r²SCAN+rVV10", "starting_structure": "a calculated one from the Materials Project"}, "ground_state": {"method": "r²SCAN+rVV10", "program": "dft", "energy_above_hull_meV_per_atom": 9, "magnetic_order": "none"}, "notes_on_the_results": {"notes": ["Every transition is moved up by 1.31 eV, which makes the least direct gap 4.66 eV, as in HSE06. The band gap in HSE06 is 4.62 eV, and without phonons nothing is absorbed between the two.", "The transition across r²SCAN+rVV10's least direct gap, at Γ, is forbidden or nearly so: its Kane energy 2|p|²/m is under 0.01 eV. The first transition at that point whose mean Kane energy is 1 eV or more lies 0.33 eV higher.", "Some polarisation reaches 1 per μm at 4.70 eV, and at 4.94 eV all of them do, a spread of 0.24 eV. The first polarisation lies at 20° from a and the last along c, 70° apart.", "Up to 12 eV, the mean ε₂, smoothed by 0.1 eV, has peaks of 3.8 at 5.7 eV and 1.7 at 9.1 eV."]}, "run_times": {"this_property": ["HSE06 single point with band energies (52 atoms, 12 k-points, bands at 7 k-points): 46 s on 16 vCPUs (AMD EPYC).", "r²SCAN+rVV10 single point with independent-particle optics (52 atoms, 32 k-points, 16-point k-mesh for the optics, 301 bands, k·p interpolation between the k-points): 42 s on 16 vCPUs (AMD EPYC).", "r²SCAN+rVV10 single point with independent-particle optics (52 atoms, 32 k-points, 1 k-point for the optics, 96 empty bands): 36 s on 16 vCPUs (AMD EPYC).", "Together these used 33 vCPU-minutes."]}}